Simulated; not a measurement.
{"formula": "Pd5InAl4", "space_group": "P4/mmm", "property": "optical response and colour of a metal", "method": {"name": "r²SCAN", "program": "dft", "known_error": "In our tests on 21 metals, its reflectance near 633 nm missed the measured one by 4 percentage points in the median, but by 19 to 28 in copper, TiN and AuAl₂, and in an earlier test by 38 in VN."}, "notes": ["The spectrum is that of independent particles, without local fields or spin–orbit coupling. The free electrons' damping isn't calculated, but taken as 0.1 eV. The transitions between bands are smeared by 0.1 eV, and their lifetimes, which would smooth peaks and dips, are left out.", "A reflectance is a flat surface's at normal incidence, and the colour is that of its mirror reflection in daylight. They and ε are means over polarisations. The film is free-standing and has that mean ε, and the sunlight is AM1.5G. The sphere is far smaller than the wavelength, and a value for a range is a mean over photon energy. The dip is the lowest clear local minimum from 390 to 750 nm, and its place is only rough.", "The lowest plasmon is taken as the first energy at which ε₁ rises through zero with an ε₂ under 2, or under 5 if that zero is sharp. The strongest peak of energy loss can lie far higher. Over 8 eV ε₁ often grazes zero, so the plasmon can be many eV wide, and another zero could have counted. Its energy hasn't been tested against measurement."], "structure": {"cell": {"a": 3.06, "c": 15.863}, "sites": [["Pd", "1a", 0, 0, 0], ["Pd", "2g", 0, 0, 0.1922], ["Pd", "2g", 0, 0, 0.3793], ["In", "1d", 0.5, 0.5, 0.5], ["Al", "2h", 0.5, 0.5, 0.096], ["Al", "2h", 0.5, 0.5, 0.2885]], "relaxed_in": "r²SCAN", "starting_structure": "a calculated one from the Alexandria database"}, "values": {"unscreened_plasma_energy_of_free_electrons_eV": 7.5, "least_unscreened_plasma_energy_over_polarisations_eV": 6.68, "polarisation_of_plasmon_and_onset": "across c", "lowest_plasmon_eV": 17.1, "interband_onset_eV": null, "reflectance_percent": {"450 nm": 35, "550 nm": 33, "633 nm": 76, "650 nm": 82}, "permittivity_at_633_nm": {"ε1": -5.4, "ε2": 2.2}, "dip_in_reflectance": {"wavelength_nm": 550, "reflectance_percent": 33}, "interband_ε2": {"0.5 eV": 13, "0.75 eV": 20, "1 eV": 5.6, "1.25 eV": 2.8, "1.5 eV": 1.9, "2 eV": 1.7, "3 eV": 9.1, "5 eV": 5.7}, "plasmonic_quality_−ε1/ε2_at_633_nm": 2.4, "colour_CIELAB": {"L*": 70, "a*": 22, "b*": 6, "C*": 23}, "sunlight_absorbed_by_an_opaque_piece_percent": 28, "daylight_through_a_10_nm_film_percent": 59, "width_of_hyperbolic_range_eV": 0.0, "absorption_of_a_small_sphere_in_water_um2_per_um3": {"400 to 700 nm": 32, "700 to 1350 nm": 1.7}, "mean_interband_ε2_from_800_to_2500_nm": 8.4}, "ground_state": {"method": "r²SCAN", "program": "dft", "energy_above_hull_meV_per_atom": 25, "magnetic_order": "none"}, "notes_on_the_results": {"notes": ["The free electrons' plasma energy is 7.50 eV (7.9 across c and 6.7 along c). The plasmon is given for light polarised across c, where the crystal conducts best. That polarisation's ε₁ first rises through zero at 2.29 eV, but with an ε₂ of 4.7 that is too damped to count as a plasmon. With such a loss a zero counts only if its width is under a fifth of its energy, and this one's width is 1.04 eV. The lowest zero that is sharp, or has little loss, is the plasmon at 17.10 eV. By axis, the lowest plasmons are: none under 8 eV (a zero at 2.29 eV is too damped) across c and 2.08 eV along c.", "Up to 8 eV, the mean ε₂ of the transitions between bands has a local peak of 9.0 at 3.6 eV. For light polarised across c, the ε₂ of the transitions between bands is already over 1 at 0.3 eV, the lowest energy that is looked at, so no onset is given. But it falls under 1 higher up. Counting only energies below 5 eV, it stays there longest from 1.25 eV, and that stretch ends at 1.50 eV. A clear window, in which it stays under 1 just above the plasmon, is looked for only where the plasmon lies under 5 eV.", "At 633 nm, by axis, ε is −5.9 + 2.1i across c and −4.4 + 2.4i along c. Depending on the polarisation, it reflects 79% across c and 69% along c, a contrast of 10 points.", "Between 0.5 and 5 eV, a small sphere of it in water absorbs with its most prominent peak at 2.02 eV, where its cross-section for each volume is 75 μm² per μm³ and ε is −4.4 + 2.3i for the polarisation that absorbs most. The sphere's plasmon needs ε₁ near −3.5 and a small ε₂.", "From 2.35 eV to 2.76 eV, ε₁ is negative for one polarisation and positive for another, and that is the widest of several such stretches. But to count as hyperbolic it has to be larger in size than ε₂ in both, and no such range is 0.05 eV wide. Within that stretch it comes nearest at 2.52 eV, where ε is 1.6 + 6.1i across c and −0.86 + 9.5i along c."]}, "run_times": {"this_property": ["r²SCAN single point with independent-particle optics (10 atoms, 392 k-points, 131 bands, k·p interpolation between the k-points): 1.9 min on 4 vCPUs (AMD EPYC)."]}}